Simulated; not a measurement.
{"formula": "Bi2MnF11", "space_group": "C2/c", "property": "plasma frequency and Fermi velocity", "method": {"name": "r²SCAN+U (U = 1.7 eV on Mn)", "program": "The DFT code and BoltzTraP2 26.3.1", "known_error": "In our tests on 28 metals, its plasma frequencies missed the measured ones by 13% in the median and were mostly too high, most of all in the magnets Fe and FeSn, at 1.7 and 2.6 times the measured."}, "notes": ["BoltzTraP2 interpolated the bands from 433 irreducible k-points. The sums over the Fermi surface are at 300 K, without spin–orbit coupling. The plasma frequency is Drude's, unscreened. All electrons are taken to have one mean free path λ, which isn't calculated. Correlations that make electrons heavier are left out.", "These figures depend on the U, and this method can leave a real Mott insulator metallic.", "These are the figures of the magnetic order that is given, and can change much with that order.", "The remaining notes are on the crystal's structure and ground state.", "r²SCAN+U can choose the wrong magnetic order, or give one to a crystal that really has none."], "caution": "The crystal's structure or ground state is in some doubt; see the notes after the results.", "structure": {"cell": {"a": 14.522, "b": 8.127, "c": 8.819, "beta": 127.95}, "sites": [["Bi", "8f", 0.185, 0.0611, 0.2232], ["Mn", "4e", 0, 0.4274, 0.25], ["F", "4a", 0, 0, 0], ["F", "8f", 0.0689, 0.2627, 0.2011], ["F", "8f", 0.0658, 0.4224, 0.705], ["F", "8f", 0.1314, 0.4135, 0.4989], ["F", "8f", 0.1724, 0.0046, 0.9565], ["F", "8f", 0.2443, 0.1983, 0.7844]], "relaxed_in": "r²SCAN+U (U = 1.7 eV on Mn)", "starting_structure": "a calculated one from the Alexandria database"}, "values": {"plasma_frequency_eV": 1.78, "rms_fermi_velocity_1e5_m_per_s": 4.0, "resistivity_times_mean_free_path_1e-16_ohm_m2": 64.0, "lowest_plasma_frequency_eV": 1.42, "highest_plasma_frequency_eV": 2.09, "resistivity_times_mean_free_path_along_best_axis_1e-16_ohm_m2": 51.3, "resistivity_times_mean_free_path_along_worst_axis_1e-16_ohm_m2": 95.4, "spin_polarisation_of_current_percent": 0}, "ground_state": {"method": "r²SCAN+U", "program": "dft", "energy_above_hull_meV_per_atom": 34, "magnetic_order": "ferromagnetic", "kind_of_order_is_decided_in_this_method": false}, "notes_on_the_results": {"notes": ["The plasma frequency is 2.09 eV at 12° from c, 1.77 along b and 1.42 at 12° from the normal to the bc plane, with a root mean square of 1.78.", "The resistivity times λ is 51.3 × 10⁻¹⁶ Ω m² at 7° from c, 59.2 along b and 95.4 at 7° from the normal to the bc plane, with a harmonic mean of 64.0.", "The mean plasma frequency is 1.26 eV for the majority spin and 1.26 eV for the minority spin, which add in squares. In these sums the two spins have 0.05 and 0.06 states per eV and atom, with root-mean-square velocities of 4.04 and 3.97 × 10⁵ m/s. With one relaxation time, the current's spin polarisation is 0%.", "The remaining notes are on the crystal's structure and ground state.", "The crystal's relaxation moved far from the starting structure.", "The magnetic order is undecided, since the lowest states are too close to rank with confidence.", "The ground state's Fermi level lies about 1.1 eV below a gap of about 1.7 eV, with 2 holes between them for every 28 atoms.", "The crystal comes out as a metal with its U, which suits insulators: a U favours moments, and an order of charges or orbitals that would open a gap can be missed."]}, "run_times": {"this_property": ["r²SCAN+U single point with band energies, 6 runs (28 atoms, 6×6×6 k-mesh, spin-polarised): from 67 s (bands at 57 k-points) to 2.3 min (bands at 320 k-points) on 16 vCPUs (AMD EPYC), summing to 9.5 min.", "BoltzTraP2, band interpolation and Boltzmann transport, 3 runs (28 atoms, 7 bands): from 3 s (57 irreducible k-points) to 3 s (433 irreducible k-points) on 4 vCPUs (AMD EPYC), summing to 9 s.", "Together these used 2.5 vCPU-hours."]}}